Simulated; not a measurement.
{"formula": "Cu2AsSeS2", "space_group": "Cmc2_1", "property": "optical response and colour of a metal", "method": {"name": "r²SCAN", "program": "dft", "known_error": "In our tests on 21 metals, its reflectance near 633 nm missed the measured one by 4 percentage points in the median, but by 19 to 28 in copper, TiN and AuAl₂, and in an earlier test by 38 in VN."}, "notes": ["The spectrum is that of independent particles, without local fields or spin–orbit coupling. The free electrons' damping isn't calculated, but taken as 0.1 eV. The transitions between bands are smeared by 0.1 eV, and their lifetimes, which would smooth peaks and dips, are left out.", "A reflectance is a flat surface's at normal incidence, and the colour is that of its mirror reflection in daylight. They and ε are means over polarisations. The film is free-standing and has that mean ε, and the sunlight is AM1.5G. The sphere is far smaller than the wavelength, and a value for a range is a mean over photon energy. The dip is the lowest clear local minimum from 390 to 750 nm, and its place is only rough.", "r²SCAN puts the filled d bands of Cu too high, so any transitions from them begin too low, in a true metal by some tenths of an eV.", "The lowest plasmon is taken as the first energy at which ε₁ rises through zero with an ε₂ under 2, or under 5 if that zero is sharp. The strongest peak of energy loss can lie far higher. Over 8 eV ε₁ often grazes zero, so the plasmon can be many eV wide, and another zero could have counted. Its energy hasn't been tested against measurement."], "values": {"unscreened_plasma_energy_of_free_electrons_eV": 2.29, "least_unscreened_plasma_energy_over_polarisations_eV": 1.89, "polarisation_of_plasmon_and_onset": "along c", "lowest_plasmon_eV": 19.49, "interband_onset_eV": null, "reflectance_percent": {"450 nm": 34, "550 nm": 31, "633 nm": 24, "650 nm": 23}, "permittivity_at_633_nm": {"ε1": 8.0, "ε2": 2.5}, "dip_in_reflectance": {"wavelength_nm": 690, "reflectance_percent": 21}, "interband_ε2": {"0.5 eV": 13, "0.75 eV": 10, "1 eV": 8.5, "1.25 eV": 6.4, "1.5 eV": 4.5, "2 eV": 2.5, "3 eV": 10, "5 eV": 3.3}, "colour_CIELAB": {"L*": 61, "a*": -3, "b*": -6, "C*": 7}, "sunlight_absorbed_by_an_opaque_piece_percent": 68, "daylight_through_a_10_nm_film_percent": 53, "width_of_hyperbolic_range_eV": 0.0, "absorption_of_a_small_sphere_in_water_um2_per_um3": {"400 to 700 nm": 9.0, "700 to 1350 nm": 9.6}, "mean_interband_ε2_from_800_to_2500_nm": 8.3}, "structure": {"cell": {"a": 10.994, "b": 7.298, "c": 6.098}, "sites": [["Cu", "8b", 0.1834, 0.1469, 0], ["As", "4a", 0, 0.2992, 0.4642], ["Se", "4a", 0, 0.2742, 0.8533], ["S", "8b", 0.1766, 0.1463, 0.3696]], "relaxed_in": "r²SCAN", "starting_structure": "a calculated one from the Alexandria database"}, "ground_state": {"method": "r²SCAN", "program": "dft", "energy_above_hull_meV_per_atom": 78, "magnetic_order": "none"}, "notes_on_the_results": {"notes": ["The free electrons' plasma energy is 2.29 eV (1.9 along a, 2.0 along b and 2.9 along c). The plasmon is given for light polarised along c, where the crystal conducts best. That polarisation's ε₁ first rises through zero at 0.88 eV, but with an ε₂ of 5.3 that is too damped to count as a plasmon. The lowest zero that is sharp, or has little loss, is the plasmon at 19.49 eV.", "Up to 8 eV, the mean ε₂ of the transitions between bands has local peaks of 10 at 3.0 eV and 7.6 at 6.7 eV. For light polarised along c, the ε₂ of the transitions between bands is already over 1 at 0.3 eV, the lowest energy that is looked at, so no onset is given. A clear window, in which it stays under 1 just above the plasmon, is looked for only where the plasmon lies under 5 eV.", "At 633 nm, by axis, ε is 12 + 2.6i along a, 3.9 + 2.9i along b and 8.3 + 1.9i along c. Depending on the polarisation, it reflects 31% along a, 17% along b and 24% along c, a contrast of 14 points.", "Between 0.5 and 5 eV, a small sphere of it in water absorbs with its most prominent peak at 4.60 eV, where its cross-section for each volume is 43 μm² per μm³ and ε is 1.5 + 5.2i for the polarisation that absorbs most. The sphere's plasmon needs ε₁ near −3.5 and a small ε₂.", "From 7.21 eV to 8 eV, the highest that is looked at, ε₁ is negative for one polarisation and positive for another, and that is the widest of several such stretches. But to count as hyperbolic it has to be larger in size than ε₂ in both, and no such range is 0.05 eV wide. Within that stretch it comes nearest at 7.53 eV, where ε is −0.23 + 7.7i along a, 1.3 + 6.1i along b and −1.5 + 7.0i along c."]}, "run_times": {"this_property": ["r²SCAN single point with independent-particle optics (12 atoms, 240 k-points, 71 empty bands, k·p interpolation between the k-points): 37 min on 4 vCPUs (AMD EPYC)."]}}